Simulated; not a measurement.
{"formula": "Mn2Fe4Ga2C", "space_group": "P4/mmm", "property": "plasma frequency and Fermi velocity", "method": {"name": "r²SCAN", "program": "The DFT code and BoltzTraP2 26.3.1", "known_error": "In our tests on 28 metals, its plasma frequencies missed the measured ones by 13% in the median and were mostly too high, most of all in the magnets Fe and FeSn, at 1.7 and 2.6 times the measured."}, "notes": ["BoltzTraP2 interpolated the bands from 450 irreducible k-points. The sums over the Fermi surface are at 300 K, without spin–orbit coupling. The plasma frequency is Drude's, unscreened. All electrons are taken to have one mean free path λ, which isn't calculated. Correlations that make electrons heavier are left out.", "These are the figures of the magnetic order that is given, and can change much with that order.", "The remaining notes are on the crystal's structure and ground state.", "r²SCAN puts the magnetic metals Cr, Fe and Co too low in energy beside many of their compounds, so one that has been made can seem unstable, most of all where that element is among its competing phases.", "r²SCAN can give a metal moments that are too large, or that the real one lacks, and can choose the wrong order."], "values": {"plasma_frequency_eV": 4.07, "rms_fermi_velocity_1e5_m_per_s": 3.91, "resistivity_times_mean_free_path_1e-16_ohm_m2": 13.4, "lowest_plasma_frequency_eV": 3.76, "highest_plasma_frequency_eV": 4.22, "resistivity_times_mean_free_path_along_best_axis_1e-16_ohm_m2": 13.2, "resistivity_times_mean_free_path_along_worst_axis_1e-16_ohm_m2": 13.7, "spin_polarisation_of_current_percent": 47}, "structure": {"cell": {"a": 4.016, "c": 6.741}, "sites": [["Mn", "2e", 0, 0.5, 0.5], ["Fe", "2f", 0, 0.5, 0], ["Fe", "2g", 0, 0, 0.2147], ["Ga", "2h", 0.5, 0.5, 0.2347], ["C", "1b", 0, 0, 0.5]], "relaxed_in": "r²SCAN", "starting_structure": "a calculated one, made by putting other elements into a structure from the Materials Project or the Crystallography Open Database and relaxing it with the learned potential PET-OMat"}, "ground_state": {"method": "r²SCAN", "program": "dft", "energy_above_hull_meV_per_atom": 42, "magnetic_order": "ferromagnetic"}, "notes_on_the_results": {"notes": ["The plasma frequency is 4.22 eV in the ab plane and 3.76 along c, with a root mean square of 4.07.", "The resistivity times λ is 13.2 × 10⁻¹⁶ Ω m² in the ab plane and 13.7 along c, with a harmonic mean of 13.4.", "The mean plasma frequency is 3.50 eV for the majority spin and 2.09 eV for the minority spin, which add in squares. In these sums the two spins have 0.19 and 0.32 states per eV and atom, with root-mean-square velocities of 5.52 and 2.52 × 10⁵ m/s. With one relaxation time, the current's spin polarisation is 47%, in favour of the majority spin."]}, "run_times": {"this_property": ["r²SCAN single point with band energies, 5 runs (9 atoms, 784 k-points, spin-polarised): from 12 s (bands at 75 k-points) to 22 s (bands at 320 k-points) on 16 vCPUs (AMD EPYC), summing to 87 s.", "BoltzTraP2, band interpolation and Boltzmann transport, 3 runs (9 atoms, 12 bands): from 9 s (75 irreducible k-points) to 12 s (450 irreducible k-points) on 4 vCPUs (AMD EPYC), summing to 30 s.", "Together these used 25 vCPU-minutes."]}}